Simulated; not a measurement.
{"molecule": "Mo(EtCp)(CO)", "what": "How carbonyl(ethylcyclopentadienyl)molybdenum ionises, takes up an electron and breaks into ions, in the gas", "formula": "C8H9MoO", "ligands": {"EtCp": "ethylcyclopentadienyl", "CO": "carbonyl"}, "about": "Each species is calculated as one molecule in vacuum, in its lowest form found. Molecules are chosen to fill series, and some have never been made.", "series": ["The ions of M(EtCp)(CO), in the gas", "The ions of Mo(CO)X, in the gas", "The ions of Mo(EtCp)(CO)ₙ, in the gas", "Ions by the loss of EtCp from M(EtCp)(CO), in the gas", "Ions by the loss of X from Mo(CO)X, in the gas", "Ions by the loss of EtCp from Mo(EtCp)(CO)ₙ, in the gas", "Ions by the loss of CO from M(EtCp)(CO), in the gas", "Ions by the loss of CO from Mo(CO)X, in the gas"], "method": {"program": "PySCF 2.15.1, with density fitting. Our own code converges most of its orbitals, by direct minimisation, moves the atoms, and does some of its sums in a faster order.", "structures": "Relaxed in ωB97X-D3(BJ) and def2-TZVP (def2-SVP on C and H past 12 atoms), with core potentials beyond Kr, and with diffuse s and p functions for an anion. Differences of its forces gave the harmonic vibrations. Hirshfeld's charges and spins rest on spherical, spin-restricted Hartree–Fock atoms in their ground configurations, with fractional fillings.", "search": "A neutral's shapes, conformers and spins were searched with the learned potential OrbMol-v2, and then with DFT. Each ion was relaxed in its likely spins, first in def2-SVP, from the neutral's structure, from forms that the potential proposed and, with up to 8 atoms, from stretched and bent ones. It's the lowest form that any start reached, even if its bonds changed. Other isomers weren't searched for, and may lie lower.", "energies": "Differences of single points on those structures, with all electrons and scalar relativity (X2C), in x2c-TZVPPall with diffuse s, p and d functions (on H, x2c-TZVPall with a diffuse s). Each electronic state is the lowest found in ωB97X-D3(BJ), and the other methods start from it. Open shells are unrestricted, and so is a singlet where that was found to lower it. The main method is ωB97M-V, whose VV10 term is added after convergence, and B2GP-PLYP is a double hybrid. Each species has the spin that is lowest in ωB97M-V, unless all three other functionals put another lower. PBE0, and r²SCAN more so, tend to spread a hole or an extra electron too widely, which makes such ions too stable. An anion counts only if it holds its electron, in ωB97M-V and at its own structure, since the energy of one that doesn't depends on the basis.", "shared_terms": "Every method's value includes the same spin–orbit shift, from two-component X2C with Boettger's screening, in a split-valence basis, with 30% exact and 70% non-collinear Slater exchange, whose spin part is scaled where a transition metal's spin would otherwise change. In tests that scaling itself lowered a state by up to 0.14 eV (2% of an ionisation energy), and which states had it isn't recorded. The shift can also miss much of a degenerate level's lowering, which matters most in small radicals of heavy metals. Adiabatic values and thresholds are for 0 K, with the same unscaled zero-point energies. Vertical ones have none. An affinity is positive where the anion lies below the neutral.", "neutrals_whose_search_was_refined_in_PBE0-D3(BJ)_in_dft": ["EtCp", "CO"]}, "checks_against_measurements": ["On 24 measured vertical ionisation energies of transition metals' compounds (d⁰ and d¹⁰ halides and oxides, metallocenes and two carbonyls), ωB97M-V is off by a mean of 0.22 eV (2.3%), which passes the limit of 5% that was set beforehand, as do its trends. Its mean signed error is -0.7%, and its largest is 0.64 eV. Its differences between related molecules are 32% off, and 27 of the 30 that are clearly not zero have the right sign. The other methods' mean errors are PBE0-D3(BJ) 3.5% on 24, r²SCAN-D4 4.2% on 24, B2GP-PLYP-D3(BJ) 4.2% on 24, CCSD(T) 1.6% on 16.", "On 23 measured adiabatic ionisation energies of transition metals' compounds (small oxides, carbonyls, Cp compounds and three monofluorides), ωB97M-V is off by a mean of 0.22 eV (2.9%), which passes the limit of 5% that was set beforehand, as do its trends. Its mean signed error is -1.8%, and its largest is 0.68 eV. Its differences between related molecules are 16% off, and 37 of the 38 that are clearly not zero have the right sign. The other methods' mean errors are PBE0-D3(BJ) 2.4% on 23, r²SCAN-D4 2.7% on 23, B2GP-PLYP-D3(BJ) 7.1% on 23, CCSD(T) 1.7% on 14.", "On 36 measured adiabatic electron affinities of transition metals' compounds (mostly oxides and carbonyls, with only two halides), ωB97M-V is off by a mean of 0.20 eV (9.8%), which passes the limit of 12% that was set beforehand, as do its trends. Its mean signed error is -5.6%, and its largest is 0.82 eV. Its differences between related molecules are 32% off, and 71 of the 72 that are clearly not zero have the right sign. The other methods' mean errors are PBE0-D3(BJ) 9.5% on 36, r²SCAN-D4 10.7% on 36, B2GP-PLYP-D3(BJ) 18.5% on 36, CCSD(T) 4.9% on 30.", "On 14 measured vertical detachment energies (two thirds of them of metal halides' closed-shell anions), ωB97M-V is off by a mean of 0.13 eV (2.7%), but that is too few to judge. It gave no value for 1 more. Its mean signed error is -2.0%, and its largest is 0.22 eV. Its differences between related molecules are 17% off, and 5 of the 5 that are clearly not zero have the right sign. The other methods' mean errors are PBE0-D3(BJ) 11.1% on 14, r²SCAN-D4 15.0% on 14, B2GP-PLYP-D3(BJ) 5.4% on 14, CCSD(T) 1.2% on 14.", "On 16 measured thresholds of dissociative ionisation (of halomethanes, three hydrides and three carbonyls), ωB97M-V is off by a mean of 0.25 eV (2.1%), which passes the limit of 3% that was set beforehand, as do its trends. It had no case like this one, so this counts as unchecked.", "Vertical affinities and the other thresholds have no check of their own."], "check_of_the_search": "120 of these molecules, of up to 25 atoms, were drawn at random and calculated again from other starts, with twice the search. Of 63 main-group ones, 59 kept their ionisation energies and adiabatic affinity within 0.05 eV (about 0.5% of an ionisation energy), and in 1 a value changed by over 0.2 eV or only one search found the ion. Of 57 with a transition metal, 54 kept their ionisation energies and adiabatic affinity within 0.05 eV (about 0.5% of an ionisation energy), and in none a value changed by over 0.2 eV or only one search found the ion.", "check_in_a_second_code": "Psi4 1.11 repeated ωB97M-V's single points for 56 small molecules drawn at random, from its own first guess and with no search for the electronic state. Of 99 adiabatic ionisation energies and affinities, 88 agree within 0.02 eV (about 0.2% of an ionisation energy, or 1% of an affinity), and 9 differ by over 0.1 eV. In 8 of those Psi4's total energies are the higher, as they would be if it stopped in a higher state. The median difference is 0.3 meV. ", "doubts": ["Some of these results are doubtful; see the notes after them."], "ionisation": {"vertical_ionisation_energy": {"eV": {"ωB97M-V": 6.46, "PBE0-D3(BJ)": 6.44, "r²SCAN-D4": 6.43, "B2GP-PLYP-D3(BJ)": 6.53}, "agreement": "They agree on its sign, and span 0.10 eV (2% of ωB97M-V's).", "of_which_eV": {"spin–orbit": 0.01}}, "adiabatic_ionisation_energy": {"eV": {"ωB97M-V": 6.17, "PBE0-D3(BJ)": 6.22, "r²SCAN-D4": 6.25, "B2GP-PLYP-D3(BJ)": 6.29}, "agreement": "They agree on its sign, and span 0.12 eV (2% of ωB97M-V's).", "of_which_eV": {"zero-point": 0.03, "spin–orbit": 0.01}}, "the_ion's_relaxation_from_the_neutral's_structure_in_ωB97M-V_eV": -0.32, "the_orbital_that_is_emptied_in_ωB97M-V": {"percent_on": {"Mo 4d": 71, "C 2p": 15, "O 2p": 11}, "rms_radius_Å": 1.7, "without_that_electron_it_is_a": "triplet"}}, "attachment": {"vertical_electron_affinity": {"eV": {"ωB97M-V": 0.53, "PBE0-D3(BJ)": 0.6, "r²SCAN-D4": 0.74, "B2GP-PLYP-D3(BJ)": 0.63}, "agreement": "They agree on its sign, and span 0.21 eV (40% of ωB97M-V's).", "of_which_eV": {"spin–orbit": 0.0}}, "adiabatic_electron_affinity": {"eV": {"ωB97M-V": 0.66, "PBE0-D3(BJ)": 0.76, "r²SCAN-D4": 0.9, "B2GP-PLYP-D3(BJ)": 0.66}, "agreement": "They agree on its sign, and span 0.24 eV (36% of ωB97M-V's).", "of_which_eV": {"zero-point": 0.07, "spin–orbit": 0.0}}, "anion's_vertical_detachment_energy": {"eV": {"ωB97M-V": 0.76, "PBE0-D3(BJ)": 0.85, "r²SCAN-D4": 0.93, "B2GP-PLYP-D3(BJ)": 0.83}, "agreement": "They agree on its sign, and span 0.17 eV (22% of ωB97M-V's).", "of_which_eV": {"spin–orbit": 0.01}}, "the_ion's_relaxation_from_the_neutral's_structure_in_ωB97M-V_eV": -0.05, "the_extra_electron's_orbital_in_the_relaxed_anion_in_ωB97M-V": {"percent_on": {"Mo 4d": 53, "C 2p": 31, "O 2p": 6, "beyond the free atoms' filled and partly filled shells": 10}, "rms_radius_Å": 2.0, "without_that_electron_it_is_a": "doublet"}}, "breaking": {"a_threshold_is": "The least energy that an electron has to bring, for two parts at rest in their lowest forms. An ion can appear later than that, since no barrier or rate of breaking is calculated, and attachment happens only at the molecule's resonances, which aren't calculated either. A negative threshold means that the step gives out energy. To break a bond into neutrals or an ion pair, an electron usually has to excite the molecule first, which can take several eV more than the energy given. Only the breaks that are listed were calculated, and another, such as one within a ligand or the loss of H2 or HX, may need less.", "breaks": [{"parts": [{"species": "Mo(CO)", "name": "carbonylmolybdenum", "spins": {"Mo(CO)": "quintet", "Mo(CO)⁺": "sextet", "Mo(CO)⁻": "quartet"}, "in_ωB97M-V_eV": {"adiabatic ionisation energy": 6.13, "adiabatic electron affinity": 0.87}}, {"species": "EtCp", "name": "ethylcyclopentadienyl radical", "spins": {"EtCp": "doublet", "EtCp⁺": "triplet", "EtCp⁻": "singlet"}, "in_ωB97M-V_eV": {"adiabatic ionisation energy": 7.92, "adiabatic electron affinity": 1.67}}], "thresholds": [{"bond dissociation energy at 0 K": "Mo(EtCp)(CO) → Mo(CO) + EtCp", "eV": {"ωB97M-V": 4.14, "PBE0-D3(BJ)": 3.98, "r²SCAN-D4": 3.82, "B2GP-PLYP-D3(BJ)": 4.61}, "agreement": "They agree on its sign, and span 0.79 eV (19% of ωB97M-V's).", "of_which_eV": {"zero-point": -0.15, "spin–orbit": 0.01}}, {"dissociative ionisation": "e⁻ + Mo(EtCp)(CO) → Mo(CO)⁺ + EtCp + 2 e⁻", "eV": {"ωB97M-V": 10.27, "PBE0-D3(BJ)": 10.45, "r²SCAN-D4": 10.46, "B2GP-PLYP-D3(BJ)": 10.83}, "agreement": "They agree on its sign, and span 0.56 eV (5% of ωB97M-V's).", "of_which_eV": {"zero-point": -0.15, "spin–orbit": 0.02}, "dissociation_energy_of_Mo(EtCp)(CO)⁺_into_these_in_ωB97M-V_eV": 4.1}, {"dissociative ionisation": "e⁻ + Mo(EtCp)(CO) → Mo(CO) + EtCp⁺ + 2 e⁻", "eV": {"ωB97M-V": 12.06, "PBE0-D3(BJ)": 11.8, "r²SCAN-D4": 11.58, "B2GP-PLYP-D3(BJ)": 12.41}, "agreement": "They agree on its sign, and span 0.83 eV (7% of ωB97M-V's).", "of_which_eV": {"zero-point": -0.13, "spin–orbit": 0.01}, "dissociation_energy_of_Mo(EtCp)(CO)⁺_into_these_in_ωB97M-V_eV": 5.9}, {"dissociative attachment": "e⁻ + Mo(EtCp)(CO) → Mo(CO)⁻ + EtCp", "eV": {"ωB97M-V": 3.27, "PBE0-D3(BJ)": 3.24, "r²SCAN-D4": 3.07, "B2GP-PLYP-D3(BJ)": 3.83}, "agreement": "They agree on its sign, and span 0.76 eV (23% of ωB97M-V's).", "of_which_eV": {"zero-point": -0.16, "spin–orbit": 0.01}, "dissociation_energy_of_Mo(EtCp)(CO)⁻_into_these_in_ωB97M-V_eV": 3.93}, {"dissociative attachment": "e⁻ + Mo(EtCp)(CO) → Mo(CO) + EtCp⁻", "eV": {"ωB97M-V": 2.47, "PBE0-D3(BJ)": 2.37, "r²SCAN-D4": 2.25, "B2GP-PLYP-D3(BJ)": 2.88}, "agreement": "They agree on its sign, and span 0.63 eV (26% of ωB97M-V's).", "of_which_eV": {"zero-point": -0.17, "spin–orbit": 0.01}, "dissociation_energy_of_Mo(EtCp)(CO)⁻_into_these_in_ωB97M-V_eV": 3.14}, {"ion pair": "e⁻ + Mo(EtCp)(CO) → Mo(CO)⁺ + EtCp⁻ + e⁻", "eV": {"ωB97M-V": 8.6, "PBE0-D3(BJ)": 8.83, "r²SCAN-D4": 8.89, "B2GP-PLYP-D3(BJ)": 9.1}, "agreement": "They agree on its sign, and span 0.50 eV (6% of ωB97M-V's).", "of_which_eV": {"zero-point": -0.18, "spin–orbit": 0.02}}]}, {"parts": [{"species": "Mo(EtCp)", "name": "(ethylcyclopentadienyl)molybdenum", "spins": {"Mo(EtCp)": "sextet", "Mo(EtCp)⁺": "triplet", "Mo(EtCp)⁻": "septet"}, "in_ωB97M-V_eV": {"adiabatic ionisation energy, to Mo(EtCp)⁺ (rearranged)": 5.49, "adiabatic electron affinity": 0.96}, "notes": ["Mo(EtCp)⁺ has 1 new Mo–C contact at a bonding distance (2.55 Å)."]}, {"species": "CO", "name": "carbon monoxide", "spins": {"CO": "singlet", "CO⁺": "doublet"}, "in_ωB97M-V_eV": {"adiabatic ionisation energy": 14.21}, "notes": ["No form of CO⁻ was found that holds its electron and lies less than 1 eV above CO, in ωB97X-D3(BJ) and without zero-point energy."]}], "thresholds": [{"bond dissociation energy at 0 K": "Mo(EtCp)(CO) → Mo(EtCp) + CO", "eV": {"ωB97M-V": 2.16, "PBE0-D3(BJ)": 2.44, "r²SCAN-D4": 2.47, "B2GP-PLYP-D3(BJ)": 2.64}, "agreement": "They agree on its sign, and span 0.48 eV (22% of ωB97M-V's).", "of_which_eV": {"zero-point": -0.13, "spin–orbit": 0.0}}, {"dissociative ionisation": "e⁻ + Mo(EtCp)(CO) → Mo(EtCp)⁺ (rearranged) + CO + 2 e⁻", "eV": {"ωB97M-V": 7.65, "PBE0-D3(BJ)": 7.99, "r²SCAN-D4": 8.15, "B2GP-PLYP-D3(BJ)": 8.01}, "agreement": "They agree on its sign, and span 0.50 eV (7% of ωB97M-V's).", "of_which_eV": {"zero-point": -0.11, "spin–orbit": 0.01}, "dissociation_energy_of_Mo(EtCp)(CO)⁺_into_these_in_ωB97M-V_eV": 1.48}, {"dissociative ionisation": "e⁻ + Mo(EtCp)(CO) → Mo(EtCp) + CO⁺ + 2 e⁻", "eV": {"ωB97M-V": 16.38, "PBE0-D3(BJ)": 16.42, "r²SCAN-D4": 16.31, "B2GP-PLYP-D3(BJ)": 16.66}, "agreement": "They agree on its sign, and span 0.35 eV (2% of ωB97M-V's).", "of_which_eV": {"zero-point": -0.13, "spin–orbit": 0.0}, "dissociation_energy_of_Mo(EtCp)(CO)⁺_into_these_in_ωB97M-V_eV": 10.21}, {"dissociative attachment": "e⁻ + Mo(EtCp)(CO) → Mo(EtCp)⁻ + CO", "eV": {"ωB97M-V": 1.2, "PBE0-D3(BJ)": 1.49, "r²SCAN-D4": 1.42, "B2GP-PLYP-D3(BJ)": 1.69}, "agreement": "They agree on its sign, and span 0.49 eV (41% of ωB97M-V's).", "of_which_eV": {"zero-point": -0.17, "spin–orbit": 0.01}, "dissociation_energy_of_Mo(EtCp)(CO)⁻_into_these_in_ωB97M-V_eV": 1.86}, {"ion pair": "e⁻ + Mo(EtCp)(CO) → Mo(EtCp)⁻ + CO⁺ + e⁻", "eV": {"ωB97M-V": 15.41, "PBE0-D3(BJ)": 15.46, "r²SCAN-D4": 15.25, "B2GP-PLYP-D3(BJ)": 15.72}, "agreement": "They agree on its sign, and span 0.47 eV (3% of ωB97M-V's).", "of_which_eV": {"zero-point": -0.16, "spin–orbit": 0.01}}]}], "notes": ["In ωB97M-V the lowest dissociative ionisation here is e⁻ + Mo(EtCp)(CO) → Mo(EtCp)⁺ (rearranged) + CO + 2 e⁻, at 7.65 eV. It's the lowest in the other methods too.", "Of the thresholds given, the lowest whose ion keeps its own bonds is e⁻ + Mo(EtCp)(CO) → Mo(CO)⁺ + EtCp + 2 e⁻, at 10.27 eV.", "In ωB97M-V the lowest dissociative attachment here is e⁻ + Mo(EtCp)(CO) → Mo(EtCp)⁻ + CO, at 1.20 eV. It's the lowest in the other methods too."]}, "structures": [{"species": "Mo(EtCp)(CO)", "spin": "doublet", "⟨S²⟩_in_ωB97M-V": 0.76, "spins_relaxed": ["doublet", "quartet", "sextet"], "electronic_energies_of_other_low_spins_over_this_one_eV": {"sextet": {"ωB97M-V": 0.16, "PBE0-D3(BJ)": 0.1, "r²SCAN-D4": 0.06, "B2GP-PLYP-D3(BJ)": 0.42}, "quartet": {"ωB97M-V": 0.27, "PBE0-D3(BJ)": 0.29, "r²SCAN-D4": 0.3, "B2GP-PLYP-D3(BJ)": 0.48}}, "starts_relaxed": {"by the learned potential": 150, "by DFT": 9}, "in_ωB97X-D3(BJ)": {"parts": [{"part": "Mo", "count": 1, "Hirshfeld_charge_e": 0.4, "Hirshfeld_spin": 0.91}, {"part": "EtCp", "count": 1, "distances_Å": {"Mo–C": [2.197, 2.206, 2.259, 2.267, 2.34]}, "Hirshfeld_charge_e": -0.12, "Hirshfeld_spin": 0.12}, {"part": "CO", "count": 1, "distances_Å": {"Mo–C": 1.932}, "Hirshfeld_charge_e": -0.27, "Hirshfeld_spin": -0.03}], "angles_degrees": {"C–Mo–EtCp": [120]}, "zero_point_energy_eV": 4.074, "atoms_Å": "Mo 0.000 0.000 0.000; C -0.391 2.063 -0.646; C 0.596 2.084 0.409; C 0.471 2.822 1.716; C 1.240 2.180 2.869; C 1.756 1.416 -0.108; C 1.521 1.019 -1.457; C 0.188 1.396 -1.776; H -1.366 2.547 -0.608; H -0.597 2.887 1.975; H 0.821 3.859 1.569; H 0.889 1.150 3.041; H 1.098 2.749 3.801; H 2.322 2.143 2.666; H 2.682 1.247 0.444; H 2.227 0.515 -2.115; H -0.312 1.216 -2.730; C -1.338 0.107 1.390; O -2.109 0.420 2.205"}}, {"species": "Mo(EtCp)(CO)⁺", "spin": "triplet", "⟨S²⟩_in_ωB97M-V": 2.02, "spins_relaxed": ["singlet", "triplet", "quintet"], "electronic_energies_of_other_low_spins_over_this_one_eV": {"singlet": {"ωB97M-V": 0.24, "PBE0-D3(BJ)": 0.33, "r²SCAN-D4": 0.36, "B2GP-PLYP-D3(BJ)": 0.3, "note": "This is a mixture of spins (⟨S²⟩ is 0.74 in ωB97M-V), so the pure singlet's gap may differ much."}}, "starts_relaxed": {"by the learned potential": 72, "by DFT": 7}, "in_ωB97X-D3(BJ)": {"parts": [{"part": "Mo", "count": 1, "Hirshfeld_charge_e": 0.59, "Hirshfeld_spin": 1.68}, {"part": "EtCp", "count": 1, "distances_Å": {"Mo–C": [2.179, 2.212, 2.221, 2.283, 2.304]}, "Hirshfeld_charge_e": 0.38, "Hirshfeld_spin": 0.2}, {"part": "CO", "count": 1, "distances_Å": {"Mo–C": 2.043}, "Hirshfeld_charge_e": 0.03, "Hirshfeld_spin": 0.13}], "angles_degrees": {"C–Mo–EtCp": [114]}, "zero_point_energy_eV": 4.102, "atoms_Å": "Mo 0.000 0.000 0.000; C 1.513 1.535 -0.322; C 1.950 0.338 -0.986; C 2.960 -0.631 -0.416; C 2.200 -1.638 0.465; C 1.044 0.068 -2.053; C 0.018 1.054 -2.025; C 0.299 1.974 -0.972; H 2.043 2.049 0.480; H 3.703 -0.084 0.181; H 3.502 -1.154 -1.218; H 1.574 -1.118 1.243; H 2.869 -2.260 1.078; H 1.587 -2.333 -0.136; H 1.089 -0.787 -2.731; H -0.841 1.101 -2.697; H -0.264 2.881 -0.749; C -0.583 1.065 1.643; O -0.814 1.789 2.488"}}, {"species": "Mo(EtCp)(CO)⁻", "spin": "triplet", "⟨S²⟩_in_ωB97M-V": 2.01, "spins_relaxed": ["singlet", "triplet", "quintet"], "electronic_energies_of_other_low_spins_over_this_one_eV": {"quintet": {"ωB97M-V": -0.08, "PBE0-D3(BJ)": 0.01, "r²SCAN-D4": 0.02, "B2GP-PLYP-D3(BJ)": 0.05}, "singlet": {"ωB97M-V": 0.03, "PBE0-D3(BJ)": 0.05, "r²SCAN-D4": 0.03, "B2GP-PLYP-D3(BJ)": -0.06, "note": "This is a mixture of spins (⟨S²⟩ is 0.58 in ωB97M-V), so the pure singlet's gap may differ much."}}, "starts_relaxed": {"by the learned potential": 96, "by DFT": 7}, "in_ωB97X-D3(BJ)": {"parts": [{"part": "Mo", "count": 1, "Hirshfeld_charge_e": 0.12, "Hirshfeld_spin": 1.54}, {"part": "EtCp", "count": 1, "distances_Å": {"Mo–C": [2.208, 2.216, 2.341, 2.342, 2.408]}, "Hirshfeld_charge_e": -0.58, "Hirshfeld_spin": 0.25}, {"part": "CO", "count": 1, "distances_Å": {"Mo–C": 1.896}, "Hirshfeld_charge_e": -0.53, "Hirshfeld_spin": 0.22}], "angles_degrees": {"C–Mo–EtCp": [125]}, "zero_point_energy_eV": 4.008, "atoms_Å": "Mo 0.000 0.000 0.000; C 0.198 2.132 -0.540; C 0.932 1.889 0.686; C 0.657 2.569 2.002; C 0.996 1.718 3.225; C 2.058 1.065 0.340; C 2.013 0.792 -1.058; C 0.881 1.453 -1.610; H -0.657 2.801 -0.636; H -0.415 2.825 2.030; H 1.214 3.527 2.052; H 0.421 0.780 3.189; H 0.757 2.250 4.162; H 2.068 1.459 3.251; H 2.824 0.705 1.029; H 2.724 0.173 -1.609; H 0.594 1.454 -2.662; C -1.528 0.133 1.115; O -2.426 0.404 1.856"}}], "notes_on_the_results": {"doubts": ["ωB97M-V lies 0.34 eV outside the other functionals' range for e⁻ + Mo(EtCp)(CO) → Mo(EtCp)⁺ (rearranged) + CO + 2 e⁻, so the main value is unsure. In smaller compounds of transition metals where it did so, CCSD(T) usually lay towards the others.", "In the reference determinant of B2GP-PLYP-D3(BJ), Mo(EtCp)(CO) is a mixture of spins (⟨S²⟩ is 0.92, against 0.75 for a pure doublet), which makes B2GP-PLYP-D3(BJ) less sure.", "The methods disagree on the spin of Mo(EtCp)(CO)⁻: the quintet is lower in ωB97M-V, by up to 0.08 eV. The relaxed Mo(EtCp)(CO)⁻ is taken as the triplet in every method.", "The methods disagree on the spin of Mo(EtCp)(CO)⁻: the singlet is lower in B2GP-PLYP-D3(BJ), by up to 0.06 eV. The relaxed Mo(EtCp)(CO)⁻ is taken as the triplet in every method.", "In the reference determinant of B2GP-PLYP-D3(BJ), Mo(EtCp)(CO)⁻ is a mixture of spins (⟨S²⟩ is 2.29, against 2.00 for a pure triplet), which makes B2GP-PLYP-D3(BJ) less sure.", "In B2GP-PLYP-D3(BJ), Mo(EtCp)(CO)⁻ slid away from the electronic state that it started in.", "The methods disagree on the spin of Mo(CO)⁻: the doublet is lower in B2GP-PLYP-D3(BJ), by up to 0.11 eV. The relaxed Mo(CO)⁻ is taken as the quartet in every method.", "In ωB97M-V, Mo(CO)⁻ is a mixture of spins (⟨S²⟩ is 4.20, against 3.75 for a pure quartet), and no energy is corrected for that.", "The methods disagree on the spin of EtCp⁺: the singlet is lower in ωB97M-V, by up to 0.08 eV. The relaxed EtCp⁺ is taken as the triplet in every method.", "In ωB97M-V, Mo(EtCp)(CO)⁻ at the neutral's structure is a mixture of spins (⟨S²⟩ is 0.75, against 0.00 for a pure singlet), and no energy is corrected for that.", "In the reference determinant of B2GP-PLYP-D3(BJ), Mo(EtCp)(CO) at the anion's structure is a mixture of spins (⟨S²⟩ is 1.20, against 0.75 for a pure doublet), which makes B2GP-PLYP-D3(BJ) less sure."]}, "run_times": ["search over shapes, conformers and spins, with the learned potential OrbMol-v2, 3 runs (3 to 19 atoms): 14 to 294 s each on 4 vCPUs (AMD EPYC, Intel Xeon).", "ωB97X-D3(BJ) relaxations of a neutral species, with its vibrations, and its single points in four functionals and with spin–orbit coupling, and its ions at that structure, its Hartree–Fock orbitals and its dipole in small fields, in PySCF (19 atoms): 4,771 s on 16 vCPUs (AMD EPYC).", "search over the ions' shapes, conformers and spins, with the learned potential OrbMol-v2, 4 runs (3 to 19 atoms): 23 to 293 s each on 4 vCPUs (AMD EPYC, Intel Xeon).", "ωB97X-D3(BJ) relaxations of a cation, with its vibrations, and its single points in four functionals and with spin–orbit coupling, in PySCF (19 atoms): 1,983 s on 16 vCPUs (AMD EPYC).", "ωB97X-D3(BJ) relaxations of an anion, with its vibrations, and its single points in four functionals and with spin–orbit coupling, in PySCF (19 atoms): 2,902 s on 16 vCPUs (Intel Xeon).", "ωB97X-D3(BJ) relaxations of a neutral species, with its vibrations, and its single points in four functionals and with spin–orbit coupling, and its ions at that structure, its Hartree–Fock orbitals and its dipole in small fields, in PySCF, 2 runs (2 to 3 atoms): 21 to 643 s each on 4 vCPUs (AMD EPYC).", "ωB97X-D3(BJ) relaxations of a cation, with its vibrations, and its single points in four functionals and with spin–orbit coupling, in PySCF, 2 runs (2 to 3 atoms): 26 to 177 s each on 4 vCPUs (AMD EPYC).", "ωB97X-D3(BJ) relaxations of an anion, with its vibrations, and its single points in four functionals and with spin–orbit coupling, in PySCF (3 atoms): 564 s on 4 vCPUs (AMD EPYC).", "ωB97X-D3(BJ) relaxations of a neutral species, with its vibrations, and its single points in four functionals and with spin–orbit coupling, and its ions at that structure, its Hartree–Fock orbitals and its dipole in small fields, in PySCF, 2 runs (16 to 17 atoms): 939 to 3,669 s each on 8 vCPUs (AMD EPYC).", "ωB97X-D3(BJ) relaxations of a cation, with its vibrations, and its single points in four functionals and with spin–orbit coupling, in PySCF, 2 runs (16 to 17 atoms): 622 to 2,298 s each on 8 vCPUs (AMD EPYC).", "ωB97X-D3(BJ) relaxations of an anion, with its vibrations, and its single points in four functionals and with spin–orbit coupling, in PySCF, 2 runs (16 to 17 atoms): 391 to 3,362 s each on 8 vCPUs (AMD EPYC, Intel Xeon).", "ωB97X-D3(BJ) relaxations of an anion, in PySCF (2 atoms): 14 s on 4 vCPUs (AMD EPYC).", "a repeat of two charges' ωB97M-V single points, for the orbital between them, in PySCF (19 atoms): 514 s on 16 vCPUs (Intel Xeon)."]}